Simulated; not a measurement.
{"formula": "Cs2SO4", "space_group": "Pnma", "property": "the optical frequencies, with the atoms that move in each", "method": {"name": "lattice dynamics at Γ, starting from the crystal as relaxed in HSE06", "program": "our DFT code", "run_in": "HSE06", "as_run": ["Our DFT code calculated the vibrations at Γ by perturbation theory in HSE06, for the relaxed crystal. The force constants come from a coarser k-mesh than usual, and are corrected by the change that r²SCAN shows between the two."], "in_general": "The harmonic frequencies at the zone centre of the primitive cell are calculated in the ground state's own method and magnetic order, for a metal or an insulator. They leave out the longitudinal shift, anharmonicity and the rest of the zone, so they can't show that a crystal is stable. Against 15 or more crystals' measurements, r²SCAN's and HSE06's highest frequency was typically 2 or 3% off, more if soft. Our DFT code gives the force constants, or VASP the forces on displaced atoms, from which our own scripts take them. The scripts impose the crystal's symmetry and the acoustic sum rule, and find the modes."}, "notes": ["Our DFT code calculated the vibrations at Γ by perturbation theory in HSE06, for the relaxed crystal. The force constants come from a coarser k-mesh than usual, and are corrected by the change that r²SCAN shows between the two."], "structure": {"cell": {"a": 8.39, "b": 6.297, "c": 11.078}, "sites": [["Cs", "4c", 0.009, 0.25, 0.1972], ["Cs", "4c", 0.3287, 0.25, 0.91], ["S", "4c", 0.2611, 0.25, 0.583], ["O", "4c", 0.205, 0.25, 0.4559], ["O", "4c", 0.4368, 0.25, 0.5871], ["O", "8d", 0.1991, 0.0579, 0.6444]], "relaxed_in": "HSE06", "starting_structure": "a measured one from the Crystallography Open Database"}, "values": {"lowest_optical_vibration_at_Γ_in_cm⁻¹": 33, "highest_vibration_at_Γ_without_the_longitudinal_shift_in_cm⁻¹": 1163}, "notes_on_the_results": {"notes": ["Optical vibrations at Γ in cm⁻¹, each with the element that has the largest share of its kinetic energy: 33 (77% Cs), 38 (89% Cs), 41 (99% Cs), 41 (71% Cs), 42 (96% Cs), 44 (89% Cs), 48 (91% Cs), 49 (98% Cs), 50 (97% Cs), 51 (98% Cs), 54 (97% Cs), 55 (84% Cs), 55 (87% Cs), 56 (74% Cs), 58 (97% Cs), 61 (87% Cs), 61 (81% Cs), 62 (90% Cs), 67 (88% Cs), 73 (68% O), 74 (62% O), 75 (80% Cs), 76 (81% Cs), 84 (64% O), 87 (74% O), 87 (77% O), 88 (54% O), 89 (59% O), 90 (52% O), 91 (78% O), 94 (81% O), 95 (90% O), 95 (69% O), 96 (94% O), 100 (88% O), 102 (84% O), 103 (78% O), 104 (74% O), 105 (82% O), 108 (58% O), 108 (69% O), 109 (88% O), 112 (90% O), 116 (69% O), 129 (63% O), 440 (100% O), 443 (100% O), 443 (100% O), 444 (100% O), 445 (100% O), 447 (100% O), 447 (100% O), 447 (100% O), 610 (78% O), 611 (78% O), 613 (78% O), 613 (79% O), 613 (77% O), 614 (77% O), 615 (78% O), 615 (78% O), 616 (78% O), 618 (79% O), 618 (81% O), 624 (80% O), 992 (100% O), 992 (100% O), 992 (100% O), 992 (100% O), 1104 (54% O), 1110 (54% O), 1112 (54% O), 1112 (54% O), 1113 (54% O), 1114 (54% O), 1114 (54% O), 1130 (55% O), 1142 (55% O), 1146 (54% O), 1156 (54% O), 1163 (54% O). In a polar crystal these are the transverse frequencies.", "Each element's frequency in cm⁻¹, if one of its atoms moved in every primitive cell, all in step, with the other atoms held, as a root mean square over sites and directions: Cs 60, S 814 and O 604. The root mean square of all the frequencies at Γ, with the three acoustic ones as zero, is 552 cm⁻¹."]}, "run_times": {"this_calculation": ["Our DFT code, HSE06 DFPT Γ-point phonons with their ground state (28 atoms, 8 k-points): 28 min on 32 vCPUs (Intel Xeon).", "Our DFT code, r²SCAN DFPT Γ-point phonons with their ground state, 2 runs (28 atoms): 2.5 min (8 k-points) and 4.9 min (16 k-points) on 16 vCPUs (AMD EPYC).", "Together these used 17 vCPU-hours."]}}